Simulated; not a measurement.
{"formula": "ZnTeO4", "space_group": "Pnc2", "property": "elastic stiffness", "method": {"name": "r²SCAN, from the stresses under strains of about 1% with the atoms relaxed, at 0 K", "program": "dft", "known_error": "In our tests of r²SCAN on semiconductors and insulators without moments, the bulk modulus was typically 6% from the measured one (167 crystals), and the shear modulus 4%, mostly too high (57)."}, "notes": ["The constants are the independent ones, in Voigt's notation, with x along a and y in the plane of a and b.", "The first three moduli are a polycrystal's, as Hill's means of Reuss's and Voigt's bounds, and they give the sound speeds and the Debye temperature. The hydrostatic bulk modulus is a single crystal's, in the limit of zero pressure. The minimum conductivity is Cahill's estimate of what vibrations alone would carry in the same solid fully disordered, at high temperature, and isn't the crystal's.", "An elastically stable crystal can still have unstable vibrations.", "The values leave out spin–orbit coupling.", "The remaining notes are on the crystal's structure and ground state.", "The gap of an oxide of Zn, Cd, In or tetravalent Sn in r²SCAN is often half the real one."], "structure": {"cell": {"a": 5.148, "b": 4.609, "c": 5.583}, "sites": [["Zn", "2a", 0, 0, 0], ["Te", "2b", 0.5, 0, 0.324], ["O", "4c", 0.1933, 0.2094, 0.2903], ["O", "4c", 0.3411, 0.7439, 0.5619]], "relaxed_in": "r²SCAN", "starting_structure": "a calculated one from the Alexandria database"}, "values": {"bulk_modulus_GPa": 163, "shear_modulus_GPa": 79.2, "young_modulus_GPa": 204, "poisson_ratio": 0.29, "elastically_stable": true, "elastic_constants_GPa": {"C11": 273, "C12": 105, "C13": 83.9, "C22": 249, "C23": 138, "C33": 291, "C44": 134, "C55": 48.8, "C66": 75.5}, "density_g_per_cm3": 6.44, "hydrostatic_bulk_modulus_GPa": 162, "bulk_modulus_bounds_GPa": [162, 163], "shear_modulus_bounds_GPa": [74.2, 84.1], "universal_anisotropy_index": 0.68, "bulk_over_shear_modulus": 2.05, "young_moduli_along_x_y_z_GPa": [225, 167, 212], "linear_compressibilities_along_x_y_z_per_TPa": [2.33, 2.04, 1.8], "longitudinal_sound_speed_km_per_s": 6.45, "transverse_sound_speed_km_per_s": 3.51, "mean_sound_speed_km_per_s": 3.91, "debye_temperature_K": 523, "minimum_lattice_thermal_conductivity_W_per_m_K": 1.5}, "ground_state": {"method": "r²SCAN", "program": "dft", "energy_above_hull_meV_per_atom": 23, "magnetic_order": "none"}, "notes_on_the_results": {"notes": ["The remaining notes are on the crystal's structure and ground state.", "The crystal lies 23 meV per atom above another structure of this formula, one built by analogy with a form of CuTeO₄, in space group Pbcn."]}, "run_times": {"this_property": ["r²SCAN relaxation in a fixed cell for the elastic constants, 6 runs (12 atoms, 150 k-points): from 10 s (4 steps) to 15 s (5 steps) on 16 vCPUs (AMD EPYC), summing to 75 s.", "r²SCAN relaxation in a fixed cell for the elastic constants (12 atoms, 150 k-points, 2 steps): 16 s on 4 vCPUs (Intel Xeon).", "Together these used 21 vCPU-minutes."]}}